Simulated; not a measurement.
{"formula": "Ba2PdAl2", "space_group": "R-3m", "property": "magnetic ground state among collinear orders", "method": {"name": "r²SCAN", "program": "dft", "known_error": "On metals with no moment on V to Ni or in an f shell in our tests, it told rightly whether a magnet has a net moment or is an antiferromagnet in 4 of 7, gave moments to 7 of 18 that have no magnetic order, and made weak magnets' moments several times too large. Its competing phases and elements may have used any of our builds. Put on one zero, their energies agreed within 0.13 meV per atom in nine of ten, but about one magnetic run in fifty ended in another state."}, "notes": ["The moments are spins alone, and a site's is that within a sphere whose radius is about 0.4 of its atom's shortest bond."], "caution": "Some of these results are doubtful; see the notes after them.", "structure": {"cell": {"a": 4.359, "c": 30.57}, "sites": [["Ba", "6c", 0, 0, 0.4307], ["Pd", "3a", 0, 0, 0], ["Al", "6c", 0, 0, 0.3151]], "relaxed_in": "r²SCAN", "starting_structure": "a calculated one from the Alexandria database"}, "values": {"magnetic_order": "antiferromagnetic", "kind_of_order_is_decided_in_this_method": true, "net_moment_μB_per_formula_unit": 0.0, "site_moments_μB": {"Ba": [0.09, -0.09], "Pd": [0.1, -0.1], "Al": [0.06, -0.06]}, "list_of_orders": [{"order": "the ground state's order", "energy_meV_per_magnetic_atom": -15.5}, {"order": "parallel spins", "energy_meV_per_magnetic_atom": 0}, {"order": "no moments", "energy_meV_per_magnetic_atom": 107}]}, "ground_state": {"method": "r²SCAN", "program": "dft", "energy_above_hull_meV_per_atom": 19}, "notes_on_the_results": {"notes": ["By their coarse meshes of k-points, the list's energies can be several meV off.", "In a separate calculation of its elastic constants at 0 K, a strain lowered the structure's energy, so it came out mechanically unstable. These values are for it undistorted.", "Spins are parallel out to 8.72 Å, and opposed in all of the Pd–Pd pairs at 10.50 Å and in all at 11.37 Å. The spins form alternating (001) layers, 10.2 Å apart. Only some starts reach its moments, and DFT often gives such a metal moments that the real one lacks, so this one's may not be real.", "This is the lowest state found from seven collinear starts. The list's distances and energies, per Pd, are from rougher runs with fewer k-points, on the structure relaxed from parallel spins. With the two compared states relaxed and with the full k-points, this state lies 14.1 meV per Pd below parallel spins. Most of the moment lies outside the spheres of the atoms that count as magnetic, so these energies aren't couplings between those atoms' spins."]}}